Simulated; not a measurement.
{"formula": "HgFeBrF4", "space_group": "C2/m", "property": "relaxed structure and formation energy", "method": {"name": "r²SCAN+U+rVV10 (U = 2.5 eV on Fe)", "program": "dft", "known_error": "On oxides and halides with a U in our tests, it missed measured formation enthalpies by 0.03 eV per atom and volumes by 2% on average; but in 131 F-rich crystals, r²SCAN+rVV10, mostly without a U, made every volume smaller than the measured one, by 6% on average. Its competing phases and elements may have used any of our builds. Put on one zero, their energies agreed within 0.13 meV per atom in nine of ten, but about one magnetic run in fifty ended in another state."}, "notes": ["A learned potential took the relaxation's first steps, and DFT finished it. No distortion of lower symmetry was looked for, except any that an order of spins or orbitals brings, so the crystal may be unstable against one.", "The values with spin–orbit coupling rest on a further run, with no atom moved and the spins started along c. All the others leave it out.", "The hull is built from a list of measured and predicted phases of these elements, in the same method. Most of those were relaxed by a learned potential and then loosely by DFT, which in a few left the potential's cell as it was.", "The energies of the metals with a U, and of O₂, F₂ and Cl₂, each have a shift that is fitted to measured formation enthalpies.", "In our tests on fluorides of Cr and Co, the method favoured the metal's higher valence by about 0.2 eV per metal atom, which bears on the energy above the hull.", "A label such as F1 counts that element's sites, in the structure's order.", "Our list of phases has no other structure of this formula, so none was compared.", "In our tests on five chlorides and bromides, the gap in r²SCAN with a U was up to 1.5 eV too narrow. We have tested no fluoride, whose gap may be several eV too narrow.", "r²SCAN+U+rVV10 can choose the wrong magnetic order, or give one to a crystal that really has none."], "values": {"formation_energy_eV_per_atom": -1.841, "energy_above_hull_meV_per_atom": 133, "band_gap_eV": 2.25, "gap_is_direct": false, "least_direct_gap_eV": 2.28, "density_g_per_cm3": 5.21, "volume_Å3_per_atom": 18.77, "magnetic_order": "antiferromagnetic", "kind_of_order_is_decided_in_this_method": true, "net_moment_μB_per_formula_unit": 0.0, "formation_energy_with_spin_orbit_eV_per_atom": -1.835, "band_gap_with_spin_orbit_eV": 2.21, "dimensions_of_bonding": 2, "is_polar": false, "nearest_neighbours_Å": {"Fe–F": 1.81, "Hg–F": 2.15, "Hg–Br": 2.45}, "neighbours": {"Hg": "3 F (1 at 2.15 and 2 at 2.45 Å) and 2 Br at 2.45 and 3.02 Å [1 more F at 2.79 Å]", "Fe": "5 F at 1.81 to 2.08 Å [FeF₅ trigonal bipyramid]", "Br": "2 Hg at 2.45 and 3.02 Å (90° apart)", "F1": "1 Fe at 1.89 Å and 1 Hg at 2.15 Å (Fe–F–Hg 133°)", "F2": "2 Fe at 1.92 and 2.08 Å (105° apart)", "F3": "1 Fe at 1.81 Å and 1 Hg at 2.45 Å (Fe–F–Hg 145°)"}, "shortest_distances_of_other_pairs_Å": {"Fe–Fe": 3.17, "Hg–Fe": 3.7, "Hg–Hg": 3.88}, "lowest_mixture_of_other_formulas": [{"formula": "FeF3", "space_group": "R-3c", "share_of_atoms": 0.571, "formation_energy_eV_per_atom": -2.635, "structure_is_from": "the Materials Project"}, {"formula": "HgBr2", "space_group": "Cmc2_1", "share_of_atoms": 0.214, "formation_energy_eV_per_atom": -0.542, "structure_is_from": "the Materials Project"}, {"formula": "HgF2", "space_group": "Pnma", "share_of_atoms": 0.214, "formation_energy_eV_per_atom": -1.643, "structure_is_from": "the Materials Project"}], "energy_above_that_mixture_meV_per_atom": 133}, "structure": {"cell": {"a": 11.134, "b": 7.687, "c": 7.257, "beta": 122.23}, "sites": [["Hg", "4i", 0.2055, 0, 0.1556], ["Fe", "4i", 0.3723, 0, 0.7535], ["Br", "4i", 0.0333, 0, 0.7617], ["F", "4i", 0.3723, 0, 0.4933], ["F", "4i", 0.4242, 0, 0.0746], ["F", "8j", 0.2239, 0.299, 0.2864]], "relaxed_in": "r²SCAN+U+rVV10 (U = 2.5 eV on Fe)", "before_relaxation": {"source": "a calculated one from the Alexandria database", "space_group": "C2/m", "cell": {"a": 11.692, "b": 8.093, "c": 7.254, "beta": 120.17}, "sites": [["Hg", "4i", 0.1891, 0, 0.1638], ["Fe", "4i", 0.3753, 0, 0.7676], ["Br", "4i", 0.0388, 0, 0.768], ["F", "4i", 0.3577, 0, 0.4895], ["F", "4i", 0.4332, 0, 0.0898], ["F", "8j", 0.2121, 0.3039, 0.2619]]}}, "notes_on_the_results": {"notes": ["Through its 2 Br and 3 F, Hg shares an edge with 1 Hg, and corners with 3 Fe. Through its 5 F, Fe shares an edge with 1 Fe, and corners with 3 Hg.", "The strongest bonds, judged by their lengths, form layers, and the shortest contact between those is Hg–F at 2.79 Å.", "The formation energy is relative to solid Hg, Fe's fitted energy, solid Br₂ and F₂'s fitted energy.", "The HgF₂ in the mixture lies 8 meV per atom below a measured form, which is in space group Fm-3m (COD 1010580).", "Occupations of the d shells' natural orbitals, out of 1 for each spin, with U = 2.5 eV on Fe: Fe, majority 0.99 × 5 and minority 0.19, 0.17, 0.15, 0.10, 0.08.", "The band gap is indirect, from a point near k = (0, 0.67, 0) to the zone-boundary point k = (1, 0, −0.5). The least direct gap lies at Γ. Here k is in the reciprocal axes of the conventional cell."]}, "run_times": {"relaxation_and_ground_state": ["The learned potential PET-OMat, first guess at the structure, which DFT may not use (14 atoms): 12 s on 4 vCPUs (AMD EPYC).", "r²SCAN+U+rVV10 single point, 8 runs (14 atoms): from 10 s (36 k-points, light settings) to 31 s (36 k-points, spin-polarised) on 4 vCPUs (Intel Xeon), summing to 2.6 min.", "r²SCAN+U+rVV10 single point, 18 runs (spin-polarised, light settings): from 11 s (28 atoms, 18 k-points) to 23 s (28 atoms, 48 k-points) on 16 vCPUs (Intel Xeon), summing to 4.8 min.", "r²SCAN+U+rVV10 relaxation, 5 runs (14 atoms, spin-polarised): from 16 s (36 k-points, 2 steps) to 41 s (36 k-points, 7 steps) on 16 vCPUs (Intel Xeon), summing to 2.7 min.", "r²SCAN+U+rVV10 single point with band energies, 3 runs (14 atoms, spin-polarised): from 11 s (24 k-points, bands at 11 k-points) to 67 s (144 k-points, bands at 69 k-points) on 16 vCPUs (Intel Xeon), summing to 1.7 min.", "r²SCAN+U+rVV10+SOC single point with band energies (14 atoms, 24 k-points, bands at 11 k-points): 25 s on 16 vCPUs (Intel Xeon).", "Together these used 2.8 vCPU-hours."]}}